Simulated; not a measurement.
{"formula": "LaSiP3", "space_group": "Pna2_1", "property": "orbital make-up of the electronic states", "method": {"name": "r²SCAN, with Löwdin's projections of the states", "program": "our DFT code", "known_error": "In our tests on 61 crystals, our DFT code and VASP agreed within 0.05 eV on a centre and 1 point on a share nine times in ten, but another choice of orbitals often changes a share by 10 to 60% of itself, and typically moves a centre by 0.1 eV, or by 0.3 for an early metal's d and 0.7 for a metal's p."}, "notes": ["Our DFT code projects the states on free atoms' orbitals, made orthogonal by Löwdin's method, and our own script averages over energy, so counts and shares are approximate.", "A shell's centre is the mean energy of the middle 80% of its filled states, over all its element's atoms, and its marks are the means around their 10% and 90% points. Its count includes its share of the bonds, so a formally empty shell has one too.", "Energies are from the valence-band top, and states are counted down to −12 eV, or −17 for La 5d, Si 3p and P 3p. A shell may have gaps between its marks, so its centre is a mean and needn't be a level. Weight in a distant band can pull a mark far out, and the centre too.", "The shares of the highest filled and the lowest empty state are means over any states that are degenerate with them. Those within 0.3 eV can differ, since a flatter band nearby can outweigh that state.", "The rest of the states lies in shells that aren't named, such as most elements' outer s, or in no orbital, as between the atoms. Most metals' empty p shells aren't projected on, so their neighbours' counts and shares take in part of that weight.", "The d shell of La is wide enough to take in part of the neighbours' states, so its weight in the filled states can be too high.", "The f shell of La is empty in the free atom, so its count is mixed in from other states, and its weight in the filled states depends much on the projection.", "r²SCAN puts the empty f levels of La too low, so their share of the lowest empty states can be too high."], "structure": {"cell": {"a": 5.991, "b": 25.537, "c": 5.79}, "sites": [["La", "4a", 0.0253, 0.0899, 0.001], ["La", "4a", 0.0263, 0.4004, 0.5], ["Si", "4a", 0.0519, 0.794, 0.0803], ["Si", "4a", 0.1181, 0.2905, 0.0771], ["P", "4a", 0.0188, 0.3712, 0.9983], ["P", "4a", 0.025, 0.7877, 0.4675], ["P", "4a", 0.0297, 0.1244, 0.4989], ["P", "4a", 0.096, 0.2824, 0.4649], ["P", "4a", 0.1794, 0.5025, 0.2], ["P", "4a", 0.1809, 0.5023, 0.8071]], "relaxed_in": "r²SCAN", "starting_structure": "a calculated one from the Alexandria database"}, "values": {"filled_shells": {"La 5d": {"electrons_per_atom": 1.9, "centre_eV": -2.73, "lower_mark_eV": null, "upper_mark_eV": -0.7}, "La 4f": {"electrons_per_atom": 0.2, "centre_eV": -1.45, "lower_mark_eV": -5.1, "upper_mark_eV": -0.2}, "Si 3p": {"electrons_per_atom": 2.4, "centre_eV": null, "lower_mark_eV": null, "upper_mark_eV": -2.1}, "P 3p": {"electrons_per_atom": 3.7, "centre_eV": -2.87, "lower_mark_eV": -7.5, "upper_mark_eV": -0.8}}, "shares_within_0.3_eV_of_the_valence_band_top_percent": {"P 3p": 69, "La 5d": 20, "La 4f": 6, "Si 3p": 1, "the rest": 4}, "shares_within_0.3_eV_of_the_conduction_band_bottom_percent": {"P 3p": 50, "La 5d": 22, "La 4f": 6, "Si 3p": 2, "the rest": 20}, "shares_of_the_highest_filled_state_percent": {"P 3p": 64, "La 5d": 26, "La 4f": 7, "the rest": 3}, "shares_of_the_lowest_empty_state_percent": {"P 3p": 56, "La 5d": 19, "La 4f": 5, "Si 3p": 1, "the rest": 20}}, "ground_state": {"method": "r²SCAN", "program": "our DFT code", "energy_above_hull_meV_per_atom": 0, "magnetic_order": "none"}, "notes_on_the_results": {"notes": ["Part of Si 3p lies far down, among the s bands, which pull its lower mark down to −11.3 eV, and can pull its centre too, which comes out at −5.55 eV, so neither is given as a value.", "Part of La 5d lies far down, among the s bands, which pull its lower mark down to −9.5 eV, so that isn't given as a value.", "The remaining notes are on the crystal's structure and ground state.", "At its size, the gap in r²SCAN is typically 20 to 40% too narrow, by our tests, and can be under half the real one."]}, "run_times": {"this_property": ["Our DFT code, r²SCAN single point with density of states (40 atoms, 75 k-points, 300-point k-mesh for the density of states): 6.4 min on 16 vCPUs (AMD EPYC)."]}}